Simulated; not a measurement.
{"formula": "Cs2KYbBr6", "space_group": "Fm-3m", "property": "magnetic ground state among collinear orders", "method": {"name": "r²SCAN+rVV10", "program": "dft", "known_error": "On compounds of Ce, Yb and the actinides in our tests, it told rightly whether a magnet has a net moment or is an antiferromagnet in 29 of 41, and gave moments to 30 of 43 that have no magnetic order. Its competing phases and elements may have used any of our builds. Put on one zero, their energies agreed within 0.13 meV per atom in nine of ten, but about one magnetic run in fifty ended in another state."}, "notes": ["The moments are spins alone, and a site's is that within a sphere whose radius is about 0.4 of its atom's shortest bond.", "The values with spin–orbit coupling rest on a further run, with no atom moved and the spins started along c. All the others leave it out.", "r²SCAN binds trivalent Yb too weakly, by about 0.6 eV for each Yb atom beyond its usual error, and divalent YbCl₂ by 0.4, in our tests against measurement. It also puts Yb's filled 4f levels too high, which narrows the gap of a compound of divalent Yb or closes it.", "Beside the open 4f shell of trivalent Ce, Eu or Yb, the gap in r²SCAN+rVV10 usually opens at the 4f levels, and was 4 to 8 times too narrow in our tests on five oxides."], "caution": "Some of these results are doubtful; see the notes after them.", "structure": {"cell": {"a": 11.562}, "sites": [["Cs", "8c", 0.25, 0.25, 0.25], ["K", "4a", 0, 0, 0], ["Yb", "4b", 0.5, 0.5, 0.5], ["Br", "24e", 0.2639, 0, 0]], "relaxed_in": "r²SCAN+rVV10", "starting_structure": "a guess, made by putting other elements into another crystal's structure, and relaxing or resizing it with learned potentials"}, "values": {"magnetic_order": "antiferromagnetic", "kind_of_order_is_decided_in_this_method": false, "net_moment_μB_per_formula_unit": 0.0, "site_moments_μB": {"Yb": [0.83, -0.83]}, "with_spin_orbit": {"sizes_of_spin_moments_μB": {"Yb": 0.76}}, "without_it_on_the_same_k_points": {"sizes_of_spin_moments_μB": {"Yb": 0.83}}, "list_of_orders_from_another_structure_or_filling": [{"order": "the ground state's order (spins opposed in all of the Yb–Yb pairs at 8.14 Å)", "energy_meV_per_magnetic_atom": -0.7}, {"order": "spins opposed in 1/3 of the Yb–Yb pairs at 8.14 Å", "energy_meV_per_magnetic_atom": -0.3}, {"order": "parallel spins", "energy_meV_per_magnetic_atom": 0}]}, "ground_state": {"method": "r²SCAN+rVV10", "program": "dft", "energy_above_hull_meV_per_atom": 21}, "notes_on_the_results": {"notes": ["By their coarse meshes of k-points, the list's energies can be several meV off.", "The runs in the list of orders had another structure, spin state or filling of the orbitals than the ground state, so their energies don't measure the coupling of its spins.", "The magnetic order is undecided, since the lowest states are too close to rank with confidence. One of them has a net moment of 1.0 μB per formula unit, and the values are for another. Spins are opposed in half of the Yb–Yb pairs at 8.18 Å and in all at 11.56 Å. The spins form alternating (111) layers, 6.7 Å apart. With its spins parallel, the net moment is 1.00 μB per formula unit, which counts the spin outside the spheres too. The spins lie 8.1 Å or more apart and hardly couple, so they would be paramagnetic at all but the lowest temperatures.", "This is the lowest state found from 11 collinear starts. The list's distances and energies, per Yb, are from rougher runs with fewer k-points, on one structure close to the final one. With the two compared states relaxed and with the full k-points, this state lies 0.7 meV per Yb below parallel spins. In the rougher runs, an opposed order at −0.7 meV per Yb has a gap in r²SCAN+rVV10 that is 0.08 eV wider than parallel spins'.", "Parallel spins gain 316 meV per Yb on leaving the crystal's symmetry, under which the electrons share a degenerate level's orbitals equally. That comes from filling some of those orbitals rather than others, together with the distortion, and mostly from the filling if the atoms hardly move. The comparison of the orders allows for it.", "Spin–orbit coupling, which the search of orders leaves out, splits an f shell's levels by itself, so the real crystal may gain nothing by distorting.", "A distortion to a lower symmetry strains the crystal by up to 0.9% and shifts atoms by up to 0.01 Å, which is averaged out in the structure that is given."]}}